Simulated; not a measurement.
{"formula": "Cs3KAu2Bi2", "space_group": "Pm", "property": "Mössbauer parameters", "of": {"nucleus": "197Au"}, "method": {"name": "r²SCAN+rVV10", "program": "dft", "known_error": "Those of linear gold(I) were 11 to 38% too small, and those of square-planar gold(III) up to 1.9 mm/s off, most of all where the measured one is near zero."}, "notes": ["Spin–orbit coupling is left out, which can move the gradients at and beside Au and Bi. In our tests it moved some heavy elements' by next to nothing, and Bi's in Bi₂Se₃ by over half.", "The line was fitted to shifts from −1.47 to +2.45 mm/s, so one outside that range may be further off."], "caution": "The crystal's structure or ground state is in some doubt; see the notes after the results.", "values": {"sites": {"Au": {"isomer_shift_mm_per_s": null, "quadrupole_splitting_mm_per_s": -4.92, "Vzz_1e21_V_per_m2": -46.1, "asymmetry": 0.16, "Vzz_axis": "towards a neighbouring Bi"}}}, "structure": {"cell": {"a": 6.548, "b": 7.156, "c": 7.433, "beta": 110.98}, "sites": [["Cs", "1a", 0, 0, 0], ["Cs", "1a", 0.3573, 0, 0.6857], ["Cs", "1b", 0.3161, 0.5, 0.4167], ["K", "1b", 0.6604, 0.5, 0.1007], ["Au", "2c", 0.8428, 0.2532, 0.5398], ["Bi", "1a", 0.6045, 0, 0.272], ["Bi", "1b", 0.0546, 0.5, 0.8282]], "relaxed_in": "r²SCAN+rVV10", "starting_structure": "a calculated one from the Open Quantum Materials Database"}, "ground_state": {"method": "r²SCAN+rVV10", "program": "dft", "energy_above_hull_meV_per_atom": 9, "magnetic_order": "none"}, "notes_on_the_results": {"notes": ["The parameters are for atoms at rest. Velocities are for the γ ray of 77.3 keV. The splitting has the sign of eQVzz, for the ground level's tabulated quadrupole moment Q of +547 mb (Stone, IAEA, INDC(NDS)-0833, 2021).", "At Au the isomer shift comes out as +4.24 mm/s.", "By Löwdin's projections in the DFT code, Au's d orbitals hold 9.74 electrons, and dxy + dx²−y² − (dxz + dyz)/2 − dz² is +0.12, with z along the axis of Vzz. These counts move charge from anions to cations, so they compare only between sites with like neighbours, and to about 0.03 electron. A positive imbalance makes Vzz more positive, but uneven p orbitals, which aren't counted, often outweigh it.", "The isomer shift is against a source in Pt, from the density at the nucleus by a straight line that is fitted to the measured shifts of 12 sites. It misses those by nearly a fifth of their range, so the shift isn't given as a value.", "The remaining notes are on the crystal's structure and ground state.", "The crystal's relaxation moved far from the starting structure.", "Spin–orbit coupling narrows the gap in r²SCAN+rVV10 little, if at all. In our tests on such compounds of Pb, Bi or Po, that gap was typically 20 to 30% narrower than HSE06's, which may itself be too wide.", "We don't give the band gap with spin–orbit coupling, which is in doubt."]}, "run_times": {"this_property": ["r²SCAN+rVV10 single point with electric field gradients (8 atoms, 120 k-points): 26 s on 4 vCPUs (Intel Xeon).", "r²SCAN+rVV10 single point (8 atoms, 120 k-points): 59 s on 4 vCPUs (Intel Xeon).", "Together these used 5.7 vCPU-minutes."]}}